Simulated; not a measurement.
{"title": "On δ-ZnCl₂(100), one Zn atom takes 1 N₂H₄", "sort": "ligand addition", "process": "A model of a step in thermal atomic layer etching. Materials and reagents are varied systematically, so this pair needn't be a known or workable etch.", "surface": "δ-ZnCl₂(100). The reacting atom is one of the top Zn atoms, chosen for its low coordination. It starts with 4 Cl as neighbours, of which no Cl is terminal.", "notation": "Each energy is that of its equation's right side less the left, so it's negative where energy is released. What isn't in square brackets is a gas.", "series": [{"series": "On chlorides, heavier halides and chlorinated surfaces, a metal atom takes 1 N₂H₄", "what_changes": "the surface", "here": "δ-ZnCl₂(100)"}, {"series": "On δ-ZnCl₂(100), one Zn atom takes 1 of a neutral base", "what_changes": "the ligand", "here": "N₂H₄"}, {"series": "On δ-ZnCl₂(100), one Zn atom takes one N₂H₄ after another", "what_changes": "their number", "here": 1}], "method": {"slab": "The slab was cut from the crystal, at r²SCAN+rVV10's lattice, as a stoichiometric and nonpolar one whose ending the learned potential PET-MAD chose. Both its sides were relaxed in r²SCAN+rVV10 before its lowest atoms were held. For this record DFT relaxed all but the 25 held atoms of the slab's 72 (Zn₂₄Cl₄₈), in a periodic cell of 14.26 by 14.26 Å at 64° (1.82 nm²) that is 30 Å high.", "dft": "Plane-wave PAW DFT in our DFT code, with a cutoff of 570 eV (around which the plane waves fade out), the Γ point alone, Gaussian smearing of 0.02 eV and a dipole correction. Each gas is one molecule in a box, at the same cutoff. Structures were converged on r²SCAN+rVV10's own forces, to 0.03 eV/Å unless a doubt says otherwise, by our optimiser, in which a learned potential only chooses the next point. Each energy is then a single point with a search for lower electronic states, magnetic ones included. The values in HSE06-D3(BJ), rev-vdW-DF2, RPBE and ωB97M-V are such single points on r²SCAN+rVV10's structures, and not those methods' own minima or saddles. RPBE has no dispersion term, so can put a state that dispersion binds, as it does a large adsorbed molecule, far too high.", "search": "Each changed surface was searched with the potential PET-MAD-S 1.6, learned from r²SCAN without spin, with D3(BJ) added, in 144 to 960 relaxations from random starts, short hot dynamics, ligands placed anew and hops of anions. Only forms in which every ligand is whole and bonded to the reacting atom, and no other metal atom has moved by over 1.6 Å, were counted. Those counts include a deeper search, from new starts and with more moves of anions, for the surface without its Zn atom and 2 Cl. The vacancy was also searched without the limit on moves. Molecules' shapes and spins were searched with the learned potential OrbMol-v2. DFT relaxed the lowest one or few of each, and its own lowest is given. A lower form may exist.", "crystal": "The bulk crystal is ZnCl₂ in the space group Pna2_1, relaxed in r²SCAN+rVV10, with a 4×3×4 mesh of k-points."}, "known_errors": ["This sort of step hasn't been checked against measurements on surfaces.", "A search with twice the effort and another seed led DFT to a form of one of the changed surfaces over 0.1 eV lower in 11 of 46 repeated cases (by up to 1.33 eV). Those repeats were made without any deeper search. On halides, slabs with 1.5 to 2.1 times the atoms changed 12 cases' energies by 0.076 eV on average (2.1% of their mean size), and by at most 0.22. VASP, on the same structures and where it found the same total moments, changed 26 cases' energies by 0.035 eV on average (1.3% of their mean size), and by at most 0.18. A finer k-mesh changed 24 cases' energies by 0.007 eV on average (0.2% of their mean size), and by at most 0.08.", "With two or more ligands on the atom, one search alone can miss a far lower form. ", "Molecules and crystals passed our check of the changes between like cases, against measured or tabulated enthalpies, which include the vibrations that these energies lack. r²SCAN+rVV10's mean errors, with their shares of the enthalpies' mean size, were 0.17 eV (5%) for 19 sublimations of halides, 0.10 eV (9%) for 13 gaseous dimers and adducts, 0.31 eV (33%) for 9 gas reactions that each exchange two to four F for Cl (half of it from InF₃ alone) and 0.33 eV (35%) for 4 reactions that form gaseous acetylacetonates. In the first two groups its values mostly lie above the enthalpies. On r²SCAN+rVV10's structures the four shares were 4, 8, 50 and 52% in HSE06-D3(BJ); 11, 10, 39 and 46% in rev-vdW-DF2; 43, 42, 41 and 53% in RPBE; 4, 5, 35 and 24% in ωB97M-V.", "Energies are electronic ones, extrapolated to no smearing, with no zero-point, thermal or entropy terms and no spin–orbit coupling. They hold for this slab and coverage, and the slab's size wasn't varied for this case.", "These are differences between minima. No barrier was calculated, nor any decomposition of the ligands, and each gas is the one written molecule, though some would condense or form larger ones."], "values": [{"quantity": "energy to take up the last ligand", "definition": "[the starting surface] + N₂H₄ → [the surface with 1 N₂H₄ on its Zn atom]", "eV": {"r²SCAN+rVV10": -0.93, "HSE06-D3(BJ)": -0.82, "rev-vdW-DF2": -0.81, "RPBE": -0.28, "ωB97M-V": -0.87}, "agreement": "The 4 methods with dispersion agree on the sign, and span 0.12 eV, or 13% of r²SCAN+rVV10's value. RPBE, without dispersion, has the same sign as r²SCAN+rVV10."}, {"quantity": "energy for the atom to leave with its ligands", "definition": "[the surface with 1 N₂H₄ on its Zn atom] → [the surface without its Zn atom and 2 Cl] + ZnCl₂(N₂H₄)", "eV": {"r²SCAN+rVV10": 2.42, "HSE06-D3(BJ)": 2.43, "rev-vdW-DF2": 2.11, "RPBE": 0.79, "ωB97M-V": 2.37}, "agreement": "The 4 methods with dispersion agree on the sign, and span 0.32 eV, or 13% of r²SCAN+rVV10's value. RPBE, without dispersion, has the same sign as r²SCAN+rVV10."}, {"quantity": "energy for the atom to leave as its plain halide", "definition": "[the starting surface] → [the surface without its Zn atom and 2 Cl] + ZnCl₂", "eV": {"r²SCAN+rVV10": 2.59, "HSE06-D3(BJ)": 2.62, "rev-vdW-DF2": 2.22, "RPBE": 1.17, "ωB97M-V": 2.52}, "agreement": "The 4 methods with dispersion agree on the sign, and span 0.40 eV, or 15% of r²SCAN+rVV10's value. RPBE, without dispersion, has the same sign as r²SCAN+rVV10."}, {"quantity": "energy of the whole removal from this site", "definition": "[the starting surface] + N₂H₄ → [the surface without its Zn atom and 2 Cl] + ZnCl₂(N₂H₄)", "eV": {"r²SCAN+rVV10": 1.49, "HSE06-D3(BJ)": 1.6, "rev-vdW-DF2": 1.3, "RPBE": 0.51, "ωB97M-V": 1.51}, "agreement": "The 4 methods with dispersion agree on the sign, and span 0.30 eV, or 20% of r²SCAN+rVV10's value. RPBE, without dispersion, has the same sign as r²SCAN+rVV10."}, {"quantity": "energy of the vacancy's healing", "definition": "[the surface without its Zn atom and 2 Cl] → [the surface without its Zn atom and 2 Cl, with its other metal atoms free to change sites]", "eV": {"r²SCAN+rVV10": -0.78, "HSE06-D3(BJ)": -0.8, "rev-vdW-DF2": -0.72, "RPBE": -0.49, "ωB97M-V": -0.75}, "agreement": "The 4 methods with dispersion agree on the sign, and span 0.08 eV, or 10% of r²SCAN+rVV10's value. RPBE, without dispersion, has the same sign as r²SCAN+rVV10."}, {"quantity": "energy of the whole removal from the bulk crystal", "definition": "[one Zn atom's share of the bulk crystal] + N₂H₄ → ZnCl₂(N₂H₄)", "eV": {"r²SCAN+rVV10": 0.52, "HSE06-D3(BJ)": 0.6, "rev-vdW-DF2": 0.39, "RPBE": -0.22, "ωB97M-V": 0.55}, "agreement": "The 4 methods with dispersion agree on the sign, and span 0.21 eV, or 40% of r²SCAN+rVV10's value. RPBE, without dispersion, has the opposite sign to r²SCAN+rVV10."}], "notes": ["The energies of leaving and removal are to the vacancy at the atom's own site. Adding the energy of healing gives them once its neighbours have moved."], "states": {"about": "All of these are r²SCAN+rVV10's, unless a key names another method. An atom's number is its place in the cell, and a bonded neighbour is any atom within about 1.3 times the sum of the covalent radii. A slab's gap and edges are those of the whole thin slab at its k-points, surface states and underside included, so they aren't the material's own. Where a molecule has no bound empty level, its LUMO is a state of its box. The dipole is the whole cell's, and is positive where its positive end is on top. Numbers differ from state to state. Positions are those of the reacting atom, its ligands and their bonded neighbours, or of the atoms around a vacancy, with the vacuum along +z.", "each": [{"state": "the starting surface", "formula": "Zn₂₄Cl₄₈", "bonded_neighbours_Å": {"Zn21": "Cl45 2.27, Cl48 2.27, Cl63 2.29, Cl62 2.31"}, "bonds_that_tie_it_to_the_surface_Å": {"Zn21": [2.27, 2.27, 2.29, 2.31]}, "bader_charges_e": {"Zn21": 1.19}, "gap_eV": {"r²SCAN+rVV10": 3.82, "HSE06-D3(BJ)": 4.74}, "band_edges_from_the_vacuum_eV": {"r²SCAN+rVV10": {"highest_filled": -7.2, "lowest_empty": -3.38}, "HSE06-D3(BJ)": {"highest_filled": -7.83, "lowest_empty": -3.09}}, "dipole_e_Å": 0.49, "positions_Å": "Zn21 11.65 11.70 14.50; Cl45 13.78 12.43 14.23; Cl48 10.77 11.55 12.42; Cl62 10.35 13.33 15.52; Cl63 11.75 9.76 15.71"}, {"state": "the surface with 1 N₂H₄ on its Zn atom", "formula": "Zn₂₄N₂H₄Cl₄₈", "other_starts_relaxed_by_dft_lie_higher_by_eV": [0.08, 0.31], "bonded_neighbours_Å": {"Zn21": "N73 2.09, Cl48 2.37, Cl45 2.38, Cl63 2.40, Cl62 2.46"}, "bonds_that_tie_it_to_the_surface_Å": {"Zn21": [2.37, 2.38, 2.4, 2.46]}, "ligands'_bonds_to_metal_atoms_Å": ["N₂H₄: N73–Zn21 2.09"], "rise_from_its_starting_place_Å": 0.44, "bader_charges_e": {"Zn21": 1.21, "N73": -0.75, "sum over the ligands": 0.15}, "gap_eV": {"r²SCAN+rVV10": 3.53, "HSE06-D3(BJ)": 4.58}, "band_edges_from_the_vacuum_eV": {"r²SCAN+rVV10": {"highest_filled": -6.59, "lowest_empty": -3.06}, "HSE06-D3(BJ)": {"highest_filled": -7.36, "lowest_empty": -2.78}}, "dipole_e_Å": 0.81, "positions_Å": "Zn21 11.80 11.89 14.95; Cl45 13.92 12.34 13.97; Cl48 10.85 11.70 12.79; Cl62 10.08 13.50 15.65; Cl63 11.68 9.64 15.76; N73 12.63 12.45 16.79; N74 13.86 11.82 17.26; H75 11.95 12.35 17.54; H76 12.81 13.45 16.74; H77 13.69 10.82 17.15; H78 14.55 12.04 16.54"}, {"state": "N₂H₄", "formula": "N₂H₄", "other_starts_relaxed_by_dft_lie_higher_by_eV": [0.12], "bader_charges_e": {"N1": -0.69}}, {"state": "the surface without its Zn atom and 2 Cl", "formula": "Zn₂₃Cl₄₆", "other_starts_relaxed_by_dft_lie_higher_by_eV": [0.04, 0.05, 0.1, 0.15, 0.31], "bonded_neighbours_Å": {"Cl47": "Zn15 2.44, Zn20 2.44, Zn19 2.46", "Cl44": "Zn15 2.26, Zn16 2.30", "Zn15": "Cl40 2.25, Cl41 2.26, Cl44 2.26, Cl47 2.44", "Zn19": "Cl57 2.24, Cl51 2.25, Cl55 2.25, Cl47 2.46", "Zn16": "Cl39 2.25, Cl60 2.26, Cl44 2.30, Cl59 2.32", "Zn11": "Cl38 2.26, Cl45 2.29, Cl58 2.29, Cl35 2.30", "Cl60": "Zn16 2.26, Zn9 2.28", "Zn9": "Cl33 2.26, Cl60 2.28, Cl42 2.30, Cl56 2.31"}, "gap_eV": {"r²SCAN+rVV10": 3.77, "HSE06-D3(BJ)": 4.7}, "dipole_e_Å": 0.41, "positions_Å": "Zn9 18.07 11.44 13.93; Zn11 4.97 19.63 13.51; Zn15 12.40 14.30 13.36; Zn16 15.79 14.43 14.36; Zn19 8.75 14.84 13.84; Cl44 13.97 13.02 14.37; Cl47 10.38 13.01 13.81; Cl60 17.35 13.09 15.32"}, {"state": "ZnCl₂(N₂H₄)", "formula": "ZnN₂H₄Cl₂", "other_starts_relaxed_by_dft_lie_higher_by_eV": [0.0], "bonded_neighbours_Å": {"Zn1": "N4 2.10, Cl2 2.11, Cl3 2.12"}, "bader_charges_e": {"Zn1": 1.13, "Cl2": -0.63, "Cl3": -0.63, "N4": -0.75}, "homo_lumo_gap_eV": {"r²SCAN+rVV10": 5.88, "HSE06-D3(BJ)": 6.47}, "positions_Å": "Zn1 7.72 9.21 7.40; Cl2 8.02 11.15 8.16; Cl3 6.97 7.96 5.86; N4 8.43 7.85 8.84; N5 8.89 6.63 8.24; H6 9.21 8.29 9.33; H7 7.69 7.70 9.53; H8 8.76 5.86 8.89; H9 8.31 6.47 7.43"}, {"state": "ZnCl₂", "formula": "ZnCl₂", "bonded_neighbours_Å": {"Zn1": "Cl3 2.05, Cl2 2.05"}, "bader_charges_e": {"Zn1": 1.09, "Cl3": -0.55}}, {"state": "the surface without its Zn atom and 2 Cl, with its other metal atoms free to change sites", "formula": "Zn₂₃Cl₄₆", "other_starts_relaxed_by_dft_lie_higher_by_eV": [0.44, 0.49], "bonded_neighbours_Å": {"Zn15": "Cl60 2.26, Cl59 2.27, Cl39 2.27, Cl40 2.28", "Cl60": "Zn20 2.25, Zn15 2.26", "Cl59": "Zn15 2.27, Zn19 2.27", "Zn20": "Cl60 2.25, Cl47 2.27, Cl49 2.27, Cl46 2.28", "Zn11": "Cl43 2.25, Cl45 2.27, Cl52 2.28, Cl56 2.31", "Cl45": "Zn10 2.27, Zn11 2.27", "Zn14": "Cl48 2.27, Cl38 2.28, Cl61 2.30, Cl58 2.31", "Zn10": "Cl51 2.25, Cl32 2.26, Cl45 2.27, Cl33 2.27"}, "gap_eV": {"r²SCAN+rVV10": 3.81, "HSE06-D3(BJ)": 4.74}, "dipole_e_Å": 0.57}]}, "run_times": ["r²SCAN+rVV10 relaxation in our DFT code, with the learned potential PET-MAD choosing the steps, 14 runs (69 to 78 atoms): 26 to 195 s each on 16 vCPUs (AMD EPYC, Intel Xeon).", "r²SCAN+rVV10 single point in our DFT code, with a search for lower electronic states, 14 runs (69 to 78 atoms): 45 to 172 s each on 16 vCPUs (AMD EPYC, AMD EPYC 9755, Intel Xeon, Intel Xeon 6975P-C).", "search for low forms with the learned potential PET-MAD and D3(BJ), 5 runs (69 to 78 atoms): 640 to 3,080 s each on 16 vCPUs (AMD EPYC, Intel Xeon).", "search for low forms with the learned potential PET-MAD and D3(BJ) (72 atoms): 1,075 s on 32 vCPUs (AMD EPYC).", "rev-vdW-DF2 single point in our DFT code, with a search for lower electronic states, 4 runs (69 to 78 atoms): 39 to 82 s each on 16 vCPUs (AMD EPYC, AMD EPYC 9755, Intel Xeon).", "RPBE single point in our DFT code, with a search for lower electronic states, 4 runs (69 to 78 atoms): 20 to 62 s each on 16 vCPUs (AMD EPYC, Intel Xeon).", "HSE06-D3(BJ) single point in our DFT code, with a search for lower electronic states, 2 runs (72 to 78 atoms): 15 to 16 s each on one H100.", "ωB97M-V single point in our DFT code, with a search for lower electronic states, 2 runs (69 to 72 atoms): 34 to 36 s each on one H200.", "ωB97M-V single point in our DFT code, with a search for lower electronic states (78 atoms): 47 s on one H100.", "search for a molecule's low forms with the learned potential OrbMol-v2, 3 runs (3 to 9 atoms): 17 to 34 s each on 8 vCPUs (AMD EPYC).", "r²SCAN+rVV10 relaxation of a molecule in our DFT code, with the learned potential OrbMol-v2 choosing the steps, 5 runs (3 to 9 atoms): 16 to 78 s each on 16 vCPUs (AMD EPYC, Intel Xeon).", "r²SCAN+rVV10 single point of a molecule in our DFT code, with a search for lower electronic states, 5 runs (3 to 9 atoms): 27 to 83 s each on 8 vCPUs (AMD EPYC, Intel Xeon).", "rev-vdW-DF2 single point of a molecule in our DFT code, with a search for lower electronic states, 3 runs (3 to 9 atoms): 23 to 105 s each on 8 vCPUs (AMD EPYC, Intel Xeon).", "RPBE single point of a molecule in our DFT code, with a search for lower electronic states, 3 runs (3 to 9 atoms): 10 to 55 s each on 8 vCPUs (AMD EPYC, Intel Xeon).", "HSE06-D3(BJ) single point of a molecule in our DFT code, with a search for lower electronic states, 2 runs (3 to 6 atoms): 21 to 24 s each on 8 vCPUs (AMD EPYC).", "ωB97M-V single point of a molecule in our DFT code, with a search for lower electronic states, 2 runs (3 to 6 atoms): 72 to 74 s each on 8 vCPUs (AMD EPYC).", "HSE06-D3(BJ) single point in our DFT code, with a search for lower electronic states (69 atoms): 200 s on 16 vCPUs (AMD EPYC).", "ωB97M-V single point in our DFT code, with a search for lower electronic states (69 atoms): 724 s on 16 vCPUs (AMD EPYC).", "HSE06-D3(BJ) single point of a molecule in our DFT code, with a search for lower electronic states (9 atoms): 67 s on 16 vCPUs (Intel Xeon).", "ωB97M-V single point of a molecule in our DFT code, with a search for lower electronic states (9 atoms): 167 s on 16 vCPUs (Intel Xeon).", "HSE06-D3(BJ) single point in our DFT code, with a search for lower electronic states (69 atoms): 14 s on one H200.", "r²SCAN+rVV10 single point of the bulk crystal in our DFT code, with a search for lower electronic states (12 atoms): 8 s on 16 vCPUs (AMD EPYC).", "rev-vdW-DF2 single point of the bulk crystal in our DFT code, with a search for lower electronic states (12 atoms): 7 s on 16 vCPUs (AMD EPYC).", "RPBE single point of the bulk crystal in our DFT code, with a search for lower electronic states (12 atoms): 6 s on 16 vCPUs (AMD EPYC).", "HSE06-D3(BJ) single point of the bulk crystal in our DFT code, with a search for lower electronic states (12 atoms): 15 s on one H200.", "ωB97M-V single point of the bulk crystal in our DFT code, with a search for lower electronic states (12 atoms): 20 s on one H200."]}